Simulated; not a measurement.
{"formula": "Ca3Pt2Ag", "space_group": "P4/mmm", "property": "orbital make-up of the electronic states", "method": {"name": "r²SCAN, with Löwdin's projections of the states", "program": "our DFT code", "known_error": "In our tests on 61 crystals, our DFT code and VASP agreed within 0.05 eV on a centre and 1 point on a share nine times in ten, but another choice of orbitals often changes a share by 10 to 60% of itself, and typically moves a centre by 0.1 eV, or by 0.3 for an early metal's d and 0.7 for a metal's p."}, "notes": ["Our DFT code projects the states on free atoms' orbitals, made orthogonal by Löwdin's method, and our own script averages over energy, so counts and shares are approximate.", "A shell's centre is the mean energy of the middle 80% of its filled states, over all its element's atoms, and its marks are the means around their 10% and 90% points. Its count includes its share of the bonds, so a formally empty shell has one too.", "Energies are from the Fermi level, and states are counted down to −12 eV. A shell may have gaps between its marks, so its centre is a mean and needn't be a level. Weight in a distant band can pull a mark far out, and the centre too.", "Densities of states are of both spins, and are converged to about 5%, except beside narrow peaks and in dips. Those at the Fermi level are averaged over about 0.1 eV, so beside a steep edge they take in its tail.", "The empty d shell of Ca is projected on for the shares, and not for the counts.", "The d shell of Ca is wide enough to take in part of the neighbours' states, so its weight at the Fermi level can be too high.", "These states are calculated without spin–orbit coupling, which would split Pt 5d."], "caution": "Some of these results are doubtful; see the notes after them.", "structure": {"cell": {"a": 3.527, "c": 10.705}, "sites": [["Ca", "1a", 0, 0, 0], ["Ca", "2g", 0, 0, 0.3139], ["Pt", "2h", 0.5, 0.5, 0.161], ["Ag", "1d", 0.5, 0.5, 0.5]], "relaxed_in": "r²SCAN", "starting_structure": "a calculated one from the Alexandria database"}, "values": {"filled_shells": {"Pt 5d": {"electrons_per_atom": 9.5, "centre_eV": -2.83, "lower_mark_eV": -3.6, "upper_mark_eV": -1.9}, "Ag 4d": {"electrons_per_atom": 9.9, "centre_eV": -5.08, "lower_mark_eV": -5.4, "upper_mark_eV": -4.7}}, "states_at_the_fermi_level_per_eV_per_atom": 0.27, "mean_states_per_eV_per_atom_in_ranges_from_the_fermi_level": {"−1.5 to 0 eV": 0.3, "−0.3 to 0 eV": 0.23, "0 to 0.3 eV": 0.43, "0 to 1.5 eV": 0.51}, "shares_at_the_fermi_level_percent": {"Ca 3d": 38, "Pt 5d": 10, "Ag 4d": 1, "the rest": 50}, "states_at_the_fermi_level_per_eV_per_atom_of_its_element": {"Ca 3d": 0.21, "Pt 5d": 0.084, "Ag 4d": 0.021}}, "ground_state": {"method": "r²SCAN", "program": "our DFT code", "energy_above_hull_meV_per_atom": 35, "magnetic_order": "none"}, "notes_on_the_results": {"notes": ["Within 1.5 eV of the Fermi level the density of states, per eV and atom and averaged over about 0.1 eV, is highest (0.58) at +0.75 eV. Within 1.5 eV of the Fermi level it is lowest (0.19) at −0.50 eV.", "The rest of the states lies in shells that aren't named, such as most elements' outer s, or in no orbital, as between the atoms. At the Fermi level it is so large that the named shells are a poor description. Most metals' empty p shells aren't projected on, so their neighbours' counts and shares take in part of that weight."]}, "run_times": {"this_property": ["Our DFT code, r²SCAN single point with density of states, 2 runs (6 atoms, 400 k-points, 2,166-point k-mesh for the density of states): 34 to 35 s each on 4 vCPUs (AMD EPYC).", "Of these, the runs added for the analysis of the shells (methods run: r²SCAN) used 2.3 vCPU-minutes.", "Of these, the runs added for the analysis of the Fermi level (methods run: r²SCAN) used 2.3 vCPU-minutes.", "A calculation may also rest on runs that weren't added for it."]}}